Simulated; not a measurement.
{"formula": "Sc3Co2Ru", "space_group": "P4/mmm", "property": "Bader charges", "method": {"name": "r²SCAN, with Bader's analysis of the density", "program": "our DFT code", "known_error": "In our tests on over 100 crystals, our DFT code's and VASP's mean charges of an element differed by 0.01 e in the median, and by about 0.3 e at most, in perchlorates, where our DFT code's match a calculation with all the electrons."}, "notes": ["A Bader charge is not an oxidation state: in a salt it's usually smaller, and in an alloy it also counts how the atoms share the space.", "Our own script averages the atoms' charges, and gives any maximum of the density on a bond between two like atoms of a non-metal or metalloid to those atoms.", "Electrons between the atoms, as in an electride, count as an atom's unless the density has a maximum there.", "The remaining notes are on the crystal's structure and ground state.", "r²SCAN puts the magnetic metals Cr, Fe and Co too low in energy beside many of their compounds, so one that has been made can seem unstable, most of all where that element is among its competing phases.", "r²SCAN can give a metal moments that are too large, or that the real one lacks, and can choose the wrong order."], "structure": {"cell": {"a": 3.182, "c": 9.357}, "sites": [["Sc", "1a", 0, 0, 0], ["Sc", "2g", 0, 0, 0.3315], ["Co", "2h", 0.5, 0.5, 0.1625], ["Ru", "1d", 0.5, 0.5, 0.5]], "relaxed_in": "r²SCAN", "starting_structure": "a calculated one from the Alexandria database"}, "values": {"mean_charges_e": {"Sc": 1.44, "Co": -1.34, "Ru": -1.63}, "mean_basin_volumes_Å3": {"Sc": 10.5, "Co": 20.1, "Ru": 23.0}}, "ground_state": {"method": "r²SCAN", "program": "our DFT code", "energy_above_hull_meV_per_atom": 9, "magnetic_order": "antiferromagnetic"}, "run_times": {"this_property": ["Our DFT code, r²SCAN single point with Bader charges (12 atoms, 484 k-points, spin-polarised): 27 s on 16 vCPUs (AMD EPYC)."]}}